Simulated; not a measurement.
{"formula": "CuC8H16S4I", "space_group": "I4", "property": "refractive index and optical absorption", "method": {"name": "r²SCAN+rVV10 by independent particles, moved to HSE06's gap, without excitons, local fields, phonons or spin–orbit coupling", "program": "dft", "known_error": "In our tests on three crystals of molecules or rare-gas atoms the refractive index was 6 to 9% too high, partly because their relaxed cells are denser than the measured ones."}, "notes": ["If p, d or f levels of I form a band edge, spin–orbit coupling mixes them, which can brighten a weak or forbidden transition, though not one that parity forbids.", "The onsets rest on HSE06's gap, which is too narrow in such crystals, and leave out excitons, which lower a real edge and so take back much of that error, or reverse it. In our two tests, that gap lay 0.3 and 0.4 eV above the measured edge of absorption.", "Coordinates of k are in the reciprocal axes of the conventional cell.", "The remaining notes are on the crystal's structure and ground state.", "r²SCAN binds monovalent Cu in halides too weakly against divalent Cu and the metal, by 0.3 to 0.5 eV for each Cu atom in our tests against measurement. So it makes the real CuCl, CuBr and CuI unstable, and halides with less Cu too stable.", "r²SCAN+rVV10 puts Cu's and Ag's filled d levels too high, so such a compound's gap is typically 0.6 to 1.1 eV too narrow, and can close."], "structure": {"cell": {"a": 8.807, "c": 8.234}, "sites": [["Cu", "2a", 0, 0, -0.0121], ["C", "8c", 0.1097, 0.3145, 0.7823], ["C", "8c", 0.1836, 0.7939, 0.7209], ["H", "8c", 0.0776, 0.3869, 0.6802], ["H", "8c", 0.1169, 0.8539, 0.6291], ["H", "8c", 0.115, 0.6742, 0.3668], ["H", "8c", 0.1897, 0.2696, 0.1685], ["S", "8c", 0.0608, 0.7419, 0.8891], ["I", "2a", 0, 0, 0.3061]], "relaxed_in": "r²SCAN+rVV10", "starting_structure": "a measured one from the Crystallography Open Database"}, "values": {"refractive_index_at_long_wavelengths": 1.85, "electronic_permittivity": 3.44, "refractive_index_at_589_nm": 1.89, "birefringence_at_long_wavelengths": 0.0, "birefringence_at_589_nm": 0.0, "abbe_number": 35, "onset_of_direct_absorption_at_1_per_μm_eV": 4.04, "onset_above_band_gap_eV": 0.13, "onset_of_direct_absorption_at_10_per_μm_eV": 5.41, "direct_absorption_at_589_nm_per_μm": 0, "efficiency_of_an_ideal_solar_cell_0.5_μm_thick_by_direct_absorption_percent": 0.0}, "ground_state": {"method": "r²SCAN+rVV10", "program": "dft", "energy_above_hull_meV_per_atom": 68, "magnetic_order": "none"}, "notes_on_the_results": {"notes": ["Every transition is moved up by 1.31 eV, which makes the least direct gap 3.97 eV, as in HSE06. The band gap in HSE06 is 3.91 eV, and without phonons nothing is absorbed between the two.", "The transition across r²SCAN+rVV10's least direct gap, at a point near k = (0, 0, 0.52), is forbidden or nearly so: its Kane energy 2|p|²/m is under 0.01 eV. No transition at that point up to 3.0 eV higher has a mean Kane energy of 1 eV.", "The polarisations' onsets lie close together: their spread, from where one reaches 1 per μm to where all do, is 0.01 eV.", "Up to 11 eV, the mean ε₂, smoothed by 0.1 eV, has 6 peaks, of which the lowest in energy and the most prominent are 0.38 at 5.0 eV, 2.0 at 6.0 eV, 5.0 at 8.5 eV and 4.1 at 9.9 eV."]}, "run_times": {"this_property": ["HSE06 single point with band energies (30 atoms, 3×3×3 k-mesh, bands at 8 k-points): 28 s on 16 vCPUs (AMD EPYC).", "r²SCAN+rVV10 single point with independent-particle optics (30 atoms, 4×4×4 k-mesh, 130 bands, k·p interpolation between the k-points): 21 s on 16 vCPUs (AMD EPYC).", "r²SCAN+rVV10 single point with independent-particle optics (30 atoms, 4×4×4 k-mesh, 1 k-point for the optics, 44 empty bands): 16 s on 16 vCPUs (AMD EPYC).", "Together these used 17 vCPU-minutes."]}}